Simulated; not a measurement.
{"formula": "Ag2Au9Ge", "space_group": "P4/mmm", "property": "optical response and colour of a metal", "method": {"name": "r²SCAN", "program": "dft", "known_error": "In our tests on 21 metals, its reflectance near 633 nm missed the measured one by 4 percentage points in the median, but by 19 to 28 in copper, TiN and AuAl₂, and in an earlier test by 38 in VN."}, "notes": ["The spectrum is that of independent particles, without local fields or spin–orbit coupling. The free electrons' damping isn't calculated, but taken as 0.1 eV. The transitions between bands are smeared by 0.1 eV, and their lifetimes, which would smooth peaks and dips, are left out.", "A reflectance is a flat surface's at normal incidence, and the colour is that of its mirror reflection in daylight. They and ε are means over polarisations. The film is free-standing and has that mean ε, and the sunlight is AM1.5G. The sphere is far smaller than the wavelength, and a value for a range is a mean over photon energy.", "r²SCAN puts the filled d bands of Au too high, so any transitions from them begin too low, in a true metal by some tenths of an eV.", "The lowest plasmon is taken as the first energy at which ε₁ rises through zero with an ε₂ under 2, or under 5 if that zero is sharp."], "values": {"unscreened_plasma_energy_of_free_electrons_eV": 5.78, "least_unscreened_plasma_energy_over_polarisations_eV": 5.53, "polarisation_of_plasmon_and_onset": "none, as they are those of the mean ε", "lowest_plasmon_eV": null, "interband_onset_eV": null, "reflectance_percent": {"450 nm": 54, "550 nm": 68, "633 nm": 75, "650 nm": 75}, "permittivity_at_633_nm": {"ε1": -15, "ε2": 12}, "interband_ε2": {"0.5 eV": 160, "0.75 eV": 76, "1 eV": 40, "1.25 eV": 23, "1.5 eV": 16, "2 eV": 11, "3 eV": 8.7, "5 eV": 5.0}, "plasmonic_quality_−ε1/ε2_at_633_nm": 1.2, "colour_CIELAB": {"L*": 86, "a*": 2, "b*": 14, "C*": 14}, "sunlight_absorbed_by_an_opaque_piece_percent": 25, "daylight_through_a_10_nm_film_percent": 37, "width_of_hyperbolic_range_eV": 0.0, "absorption_of_a_small_sphere_in_water_um2_per_um3": {"400 to 700 nm": 24, "700 to 1350 nm": 2.6}, "mean_interband_ε2_from_800_to_2500_nm": 55}, "structure": {"cell": {"a": 4.108, "c": 12.491}, "sites": [["Ag", "2g", 0, 0, 0.3344], ["Au", "1c", 0.5, 0.5, 0], ["Au", "2e", 0, 0.5, 0.5], ["Au", "2h", 0.5, 0.5, 0.3347], ["Au", "4i", 0, 0.5, 0.1682], ["Ge", "1a", 0, 0, 0]], "relaxed_in": "r²SCAN", "starting_structure": "a calculated one from the Alexandria database"}, "ground_state": {"method": "r²SCAN", "program": "dft", "energy_above_hull_meV_per_atom": 60, "magnetic_order": "none"}, "notes_on_the_results": {"notes": ["The free electrons' plasma energy is 5.78 eV (5.9 across c and 5.5 along c). The mean ε₁ first rises through zero at 6.19 eV, but with an ε₂ of 4.3 that is too damped to count as a plasmon. With such a loss a zero counts only if its width is under a fifth of its energy, and this one's width is more than that energy. The mean ε has no plasmon up to 24 eV.", "The mean ε₂ of the transitions between bands is already over 1 at 0.3 eV, the lowest energy that is looked at, so no onset is given.", "The absorption of a small sphere of it in water has no strong, clear peak between 0.5 and 5 eV, but rises to 84 μm² per μm³ by 5 eV. The sphere's plasmon needs ε₁ near −3.5 and a small ε₂.", "From 7.42 eV to 7.95 eV, ε₁ is negative for one polarisation and positive for another, and that is the widest of several such stretches. But to count as hyperbolic it has to be larger in size than ε₂ in both, and no such range is 0.05 eV wide. Within that stretch it comes nearest at 7.52 eV, where ε is 0.13 + 3.8i across c and −0.20 + 4.1i along c."]}, "run_times": {"this_property": ["r²SCAN single point with independent-particle optics (12 atoms, 288 k-points, 179 bands, k·p interpolation between the k-points): 3.1 min on 4 vCPUs (AMD EPYC)."]}}